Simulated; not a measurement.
{"fragment": "AlF2I", "formula": "AlF2I", "face": "Ni₂Al₃(10-11)", "about": "Part of a network of reactions for the thermal atomic layer deposition of Ni2Al3 on itself. The slab was cut from the crystal at rev-vdW-DF2's lattice (a = 4.023, c = 4.895 Å), and is 8.5 Å thick, with its lowest 56% of atoms held and Al outermost. In rev-vdW-DF2 it had the lowest surface energy of 27 endings of 9 low-index faces that aren't polar, each in its smallest cell, at chemical potentials midway between those of the film's equilibria with its two neighbouring solids. In rev-vdW-DF2's tests of this slab with Cl, CO and an adatom, a finer k-mesh than the energies' moved an energy of adsorption by up to 0.01 eV (0.9%), a wider cell (where the site was the same) by 0.01 eV (0.9%), and more held layers by 0.04 eV (2.9%), where the percentages are of those energies' mean size.", "method": "Plane-wave PAW DFT. rev-vdW-DF2 made the structures and vibrations, from starts that learned potentials proposed, and r²SCAN+rVV10, optB88-vdW and RPBE are single points on those structures. optB88-vdW is close kin to rev-vdW-DF2, so their agreement shows little, and RPBE has no dispersion, so it binds large fragments too weakly. A star marks what is adsorbed. Each fragment is alone in its cell on a clean face, where a film that grows is crowded and rough. Energies are electronic, with no zero-point energy unless they say so. The slab is Al60Ni30, with its lowest 50 atoms held, in a cell of 1.21 nm² by 27.5 Å, with a dipole correction. Its k-mesh is 2×2 shifted for structures and 3×3 for energies, which are extrapolated from a Gaussian smearing of 0.2 eV. Each energy had a search for lower electronic states. rev-vdW-DF2's also tested for a magnet, and the other methods have spin only where it found one. Free molecules and solids were relaxed in rev-vdW-DF2 too, in cells and meshes of their own, and each method has one cutoff for them and the slab. Atoms count as bonded within 1.22 times the sum of their covalent radii plus 0.1 Å, and hollows of different stacking aren't told apart. Wavenumbers are with the slab held still, so by the reduced mass the stretch of a bond to one of its atoms is too low, by up to about half where that atom is much the lighter.", "search": "The learned potential PET-MAD relaxed 112 starts, which were made by docking it at random sites. It then tried 64 changes to the lowest. Another learned potential relaxed 144 more starts. DFT relaxed 5 of the proposed structures.", "known_errors": ["Against 9 binding energies of H, O and small molecules on Ru, Rh and Ir, derived from measurements, the mean absolute error was 0.33 eV (29% of the mean size) in rev-vdW-DF2, 0.49 (43%) in r²SCAN+rVV10, 0.33 (29%) in optB88-vdW and 0.29 (25%) in RPBE. In rev-vdW-DF2, all of them were too strong. RPBE's error is mostly that of NH₃ and two alkanes, which it binds too weakly or not at all. In rev-vdW-DF2, 7 differences between them of over 0.2 eV (0.61 on average) were 25% off, and 100% had the right sign. So rev-vdW-DF2 missed our pass mark (0.2 eV and 25%, with differences under 50% off and 85% right in sign). Trends between faces are barely tested. No measured case had a halogen, a precursor or a large ligand, or was on Mo or a compound.", "In all 26 whole reactions that were checked against tabulated enthalpies (of metal halides, carbonyls and RuO₄), all four methods put the way from the gaseous precursor to the film too far uphill, by a mean 1.6 to 1.9 eV a molecule (47% to 57% of the mean size). Their spread doesn't show this error, and how it's shared among the steps is unknown.", "A random 75 early fragments were searched again, about three times as hard and from another seed. In rev-vdW-DF2 that found a state over 0.1 eV lower (3% of a mean formation energy) in 6 of them, by at most 0.8 eV. The larger ones among them had had about 50 to 65 starts on PET-MAD, where later ones have 112."], "first_starts_that_became_something_else_on_PET-MAD": {"AlF2* + I*": 25, "AlFI* + F*": 1}, "adsorption_energy_eV": {"reaction": "AlF2I(g) → AlF2I*", "rev-vdW-DF2": -2.7, "r²SCAN+rVV10": -2.89, "optB88-vdW": -2.79, "RPBE": -2.03, "range": "0.86 eV, 33% of their mean size (0.19 eV without RPBE)", "signs": "agree"}, "formation_energy_eV": {"reaction": "Al(solid) + 2 HF(g) + HI(g) → AlF2I* + 1.5 H2(g)", "rev-vdW-DF2": -6.08, "r²SCAN+rVV10": -6.36, "optB88-vdW": -6.48, "RPBE": -5.26, "range": "1.22 eV, 20% of their mean size (0.40 eV without RPBE)", "signs": "agree"}, "desorption": {"about": "Whole, by detailed balance with an ideal gas, assuming that every collision sticks with no barrier, on 15 sites a nm². It may react sooner. The adsorbate's atoms vibrate harmonically on a rigid slab, with imaginary modes and those under 50 cm⁻¹ raised to that, which understates the entropy of what is loosely bound.", "°C": [200, 300, 400], "rev-vdW-DF2_zero_point_change_on_adsorbing_eV": 0.01, "free_energy_of_adsorption_at_10_Pa_eV": {"rev-vdW-DF2": [-1.38, -1.11, -0.85], "r²SCAN+rVV10": [-1.56, -1.3, -1.04], "optB88-vdW": [-1.47, -1.21, -0.95], "RPBE": [-0.7, -0.44, -0.18]}, "log10_rate_constant_per_s": {"rev-vdW-DF2": [-10.9, -6.1, -2.7], "r²SCAN+rVV10": [-12.9, -7.7, -4.1], "optB88-vdW": [-11.9, -6.9, -3.4], "RPBE": [-3.7, -0.1, 2.3], "range": [9.2, 7.6, 6.4], "range_without_RPBE": [2.0, 1.6, 1.4]}}, "in_rev-vdW-DF2": {"bonded": "Al to 2 Al; F to 1 Al; I to 1 Al", "bonds_to_the_slab_Å": {"Al1–Al(s)": [2.53, 3.15], "F2–Al(s)": [1.87], "I4–Al(s)": [2.78]}, "own_bonds_Å": {"Al1–F2": 1.85, "Al1–F3": 1.67, "Al1–I4": 2.75}, "bader_charge_e": -1.31, "bader_charges_e": {"Al1": 1.27, "F2": -0.96, "F3": -0.88, "I4": -0.74}, "work_function_eV": {"clean": 3.87, "with_it": 4.63}, "largest_move_of_a_slab_atom_Å": 0.28, "wavenumbers_cm-1": "32 44 83 87 108 140 160 200 268 370 431 796", "poses_and_their_eV_above_it_on_the_structures_mesh": [["Al to 2 Al; F to 1 Al; I to 1 Al", 0.0], ["Al to 3 Al; F to 1 Al (×2)", 0.11], ["Al to 2 Al; F to 1 Al; I to 1 Al", 0.19], ["Al to 4 Al; F to 1 Al (×2)", 0.47], ["Al to 4 Al and 1 Ni; F to 1 Al (×2)", 0.48]], "structure_Å": "Al1 0.00 0.00 2.45; F2 0.49 -1.73 2.00; F3 0.73 0.24 3.93; I4 -2.71 -0.09 2.93; Al(s) 0.51 -2.11 0.16; Al(s) 0.01 0.91 0.09; Al(s) -2.88 -0.09 0.15"}, "run_times": ["a search for a fragment's poses with the learned potential PET-MAD (94 atoms): 554 s on 16 vCPUs (AMD EPYC).", "relaxations with a learned potential, and not DFT (94 atoms): 13 s on one shared H100.", "rev-vdW-DF2 relaxation of a slab, 6 runs (90 to 94 atoms): 31 to 178 s each on 16 vCPUs (AMD EPYC, Intel Xeon).", "rev-vdW-DF2 single point on a slab, with a search for lower electronic states, 3 runs (90 to 94 atoms): 22 to 911 s each on 16 vCPUs (AMD EPYC, Intel Xeon).", "r²SCAN+rVV10 single point on a slab, with a search for lower electronic states, 2 runs (90 to 94 atoms): 209 to 320 s each on 16 vCPUs (AMD EPYC, Intel Xeon).", "optB88-vdW single point on a slab, with a search for lower electronic states, 2 runs (90 to 94 atoms): 65 to 123 s each on 16 vCPUs (AMD EPYC, Intel Xeon).", "RPBE single point on a slab, with a search for lower electronic states, 2 runs (90 to 94 atoms): 123 to 205 s each on 16 vCPUs (Intel Xeon).", "rev-vdW-DF2 force constants of an adsorbate by finite differences in the DFT code (94 atoms): 664 s on 16 vCPUs (Intel Xeon)."]}